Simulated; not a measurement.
{"material": "amorphous Al₇₃La₂₇ oxynitride with 47% N", "nominal_atomic_percent": {"Al": 32.96, "La": 12.19, "N": 25.78, "O": 29.07}, "how_its_cells_were_made": "The learned potential PET-MAD-S 1.6 cooled 6 melts of about 103 atoms (starting temperature 3400 to 3900 K) at 74 to 87 K/ps, with its pressure corrected to DFT's, to 45% of their starting temperature, and then to 300 K in a few ps. VASP, in r²SCAN+rVV10 without spin, then relaxed each glass's atoms and volume at 0 K. Springs kept the hot anions from pairing. So fast a quench leaves more disorder than a real glass has, and the composition may really crystallise or unmix.", "cell": "Number 6 of 6. One cell's values scatter about the glass's.", "atoms_in_the_cell": {"Al": 34, "La": 12, "N": 26, "O": 30}, "structure": {"method": "A learned potential's quench, last relaxed in r²SCAN+rVV10 by our DFT code.", "cubic_cell_side_angstrom": 11.016, "positions_angstrom": {"Al": [[7.45, 9.09, 9.52], [9.27, 6.4, 9.3], [5.83, 9.73, 7.4], [1.37, 10.96, 4.92], [3.23, 9.03, 5.14], [4.95, 3.0, 9.82], [7.41, 5.03, 0.12], [2.4, 3.75, 8.23], [8.27, 8.0, 6.94], [1.9, 5.95, 5.95], [3.58, 7.57, 7.15], [0.55, 0.84, 7.98], [1.79, 9.76, 9.93], [4.84, 10.58, 10.38], [10.52, 5.43, 1.54], [8.47, 2.61, 5.73], [2.51, 4.49, 0.05], [5.03, 8.39, 2.41], [8.41, 3.74, 2.78], [4.36, 6.04, 4.37], [9.81, 5.38, 6.44], [5.36, 5.51, 1.63], [9.13, 10.73, 6.95], [0.66, 2.78, 5.82], [2.84, 3.57, 4.66], [0.68, 8.76, 7.17], [6.0, 3.36, 5.14], [0.62, 2.76, 2.27], [7.84, 9.51, 1.94], [2.21, 5.68, 2.21], [10.78, 4.51, 4.27], [2.3, 1.62, 10.52], [1.41, 6.75, 9.14], [8.71, 1.27, 3.61]], "La": [[10.94, 7.95, 3.97], [10.44, 8.15, 0.47], [5.76, 10.93, 4.31], [10.58, 3.64, 9.85], [6.54, 5.39, 7.64], [6.35, 1.94, 1.36], [4.53, 7.34, 10.3], [9.88, 0.59, 0.84], [3.6, 1.16, 7.0], [7.55, 6.71, 3.8], [2.75, 10.72, 2.0], [7.43, 1.67, 8.75]], "N": [[9.77, 2.36, 2.52], [3.35, 7.14, 5.41], [1.12, 3.03, 4.02], [8.38, 6.44, 6.01], [9.53, 5.16, 3.08], [3.62, 5.62, 0.93], [2.07, 4.0, 6.42], [9.29, 5.58, 0.01], [5.64, 9.4, 9.23], [6.5, 4.04, 9.79], [7.94, 7.48, 8.72], [7.47, 2.68, 4.11], [1.81, 5.0, 9.45], [9.98, 3.6, 5.79], [1.75, 7.28, 7.45], [1.44, 2.14, 8.95], [1.06, 1.08, 6.26], [5.64, 1.26, 10.22], [0.72, 6.89, 2.02], [7.9, 0.23, 2.4], [3.05, 10.98, 10.39], [6.9, 4.32, 1.81], [2.99, 5.06, 3.73], [5.32, 6.7, 2.99], [0.97, 4.29, 1.21], [0.2, 6.0, 5.32]], "O": [[6.35, 6.46, 0.4], [6.91, 8.9, 6.21], [2.19, 8.05, 10.11], [0.52, 10.07, 0.11], [10.76, 7.33, 9.31], [7.93, 10.29, 8.21], [8.92, 2.09, 10.51], [5.69, 5.09, 5.22], [8.16, 9.47, 0.15], [9.6, 5.05, 8.2], [4.12, 3.18, 8.27], [8.77, 0.76, 5.46], [3.18, 10.94, 4.91], [1.4, 9.25, 5.58], [9.11, 8.41, 2.53], [9.89, 9.09, 6.7], [3.86, 9.12, 3.48], [4.73, 0.84, 2.51], [4.7, 9.27, 0.88], [1.27, 1.58, 1.04], [5.75, 0.4, 6.76], [0.75, 10.56, 3.33], [4.66, 6.62, 8.09], [4.38, 2.61, 5.07], [7.05, 3.1, 6.68], [3.45, 2.96, 10.87], [1.03, 10.11, 8.33], [9.83, 0.98, 7.97], [6.56, 9.01, 3.0], [4.11, 9.27, 6.79]]}}, "density": {"method": "The volume that VASP's r²SCAN+rVV10 gave after the learned potential's quench.", "known_error": "It was 4% from the measured density (root mean square) in 45 oxide glasses and dense films.", "g_per_cm3": 4.26}, "thermal_conductivity": {"method": "Calculated by the harmonic theory of Allen and Feldman, in r²SCAN+rVV10 without spin, by our plane-wave PAW DFT code. That relaxed the cell's atoms again at its volume, to 0.003 eV/Å, and found its force constants by perturbation theory, at 500 eV and Γ. They were interpolated to 4×4×4 wavevectors, with the long-ranged forces of the Born charges. A mode's diffusivity sums its couplings to the others by the heat flux, and we gave that sum's delta function a Gaussian's standard deviation of 1.3 meV, which is four spacings of the lower half of the modes. The modes have Bose–Einstein statistics, and the structure is frozen at every temperature. Anharmonicity, the long free paths of sound waves, any electrons' heat and a film's interfaces are left out.", "known_error": "It usually reads low, and it failed its check on films. For about 55 bulk oxide glasses at room temperature, it gave a median 0.8 of the measured value, and 0.65 to 1.1 for eight in ten. About a quarter of those were measured as diffusivities, which we multiplied by our own heat capacities. For 19 oxide and nitride films the median was 0.8 too, but that range was 0.5 to 1.6, and it predicted the changes between one laboratory's films no better than assuming none. In–Zn and In–Ga–Zn oxides read 0.45 to 0.75, and no oxide of Hf or Zr could be checked. Other temperatures are nearly unchecked, and the cold values can be much lower still, as Si₃N₄'s was at 100 K.", "at_300_k_w_per_m_k": 0.904, "along_x_y_and_z_at_300_k_w_per_m_k": [0.959, 0.849, 0.905], "by_temperature_w_per_m_k": {"100 K": 0.362, "150 K": 0.559, "200 K": 0.712, "250 K": 0.823, "300 K": 0.904, "400 K": 1.01, "500 K": 1.06, "600 K": 1.1}}, "dielectric_response": {"method": "Perturbation theory in r²SCAN+rVV10 by our DFT code, on a shifted 2×2×2 mesh, with the ions' part from the harmonic modes at Γ. One soft mode can dominate that part in a cell.", "known_error": "These weren't themselves checked against measurements. In 356 oxide cells both constants were a median 2% above those of a method in VASP, whose static constant erred by about 25% against measured oxides. That one was 1.6 to 1.8 times too high for five of nine films with much La or Zr, and only 0.4 to 0.6 of the four highest measured constants, those of Nb₂O₅, SrTa₂O₆, LaLuO₃ and a bismuth borate.", "electronic_dielectric_constant": 4.11, "static_dielectric_constant": 17.5, "mean_born_charges_e": {"Al": 2.57, "La": 4.0, "N": -2.56, "O": -2.29}}, "run_times": ["r²SCAN+rVV10 relaxation, perturbation theory with a field and Allen–Feldman sums in our DFT code (102 atoms): 449 s on 16 vCPUs (AMD EPYC)."]}